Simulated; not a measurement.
{"formula": "CuNiS2", "space_group": "Pmn2_1", "property": "magnetic ground state among collinear orders", "method": {"name": "r²SCAN", "program": "dft", "known_error": "On metals of V to Ni other than oxides and halides in our tests, it told rightly whether a magnet has a net moment or is an antiferromagnet in 82 of 96, made strong magnets' net moments 14% too large on average, and gave moments to 13 of 22 that have no magnetic order. Its competing phases and elements may have used any of our builds. Put on one zero, their energies agreed within 0.13 meV per atom in nine of ten, but about one magnetic run in fifty ended in another state."}, "structure": {"cell": {"a": 3.312, "b": 6.245, "c": 5.867}, "sites": [["Cu", "2a", 0, 0.1004, 0], ["Ni", "2a", 0, 0.6712, 0.0454], ["S", "2a", 0, 0.1381, 0.3777], ["S", "2a", 0, 0.3993, 0.789]], "relaxed_in": "r²SCAN", "starting_structure": "a calculated one from the Alexandria database"}, "values": {"magnetic_order": "none", "kind_of_order_is_decided_in_this_method": true, "net_moment_μB_per_formula_unit": 0.0}, "ground_state": {"method": "r²SCAN", "program": "dft", "energy_above_hull_meV_per_atom": 15}, "notes_on_the_results": {"notes": ["No lower state came from starting with parallel or opposed spins. The first, coarse run had moments, which died in the relaxation."]}}